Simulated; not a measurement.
{"formula": "Y6C3Se2", "space_group": "C2/m", "property": "relaxed structure and formation energy", "method": {"name": "r²SCAN", "program": "dft", "known_error": "On alloys and other crystals with few anions or none in our tests, it missed measured formation enthalpies by 0.05 eV per atom and volumes by 1.5% on average. Its competing phases and elements may have used one too. Put on one zero, their energies agreed within 0.13 meV per atom in nine of ten, but about one magnetic run in fifty ended in another state."}, "notes": ["A learned potential took the relaxation's first steps, and DFT finished it. No distortion of lower symmetry was looked for, except any that an order of spins or orbitals brings, so the crystal may be unstable against one.", "The hull is built from a list of measured and predicted phases of these elements, in the same method. Most of those were relaxed by a learned potential and then loosely by DFT, which in a few left the potential's cell as it was.", "In our tests the cohesive energies of 22 transition metals missed by 0.4 eV per atom on average, and a compound carries its elements' errors in proportion.", "The states at the Fermi level are averaged over about 0.1 eV.", "A label such as Y1 counts that element's sites, in the structure's order.", "The formation energy is relative to hcp Y (ferromagnetic in r²SCAN, unlike the real metal; the moments lower that metal by about 40 meV per Y atom), graphite and trigonal Se.", "Our list of phases has no other structure of this formula, so none was compared."], "caution": "Some of these results are doubtful; see the notes after them.", "structure": {"cell": {"a": 6.428, "b": 11.135, "c": 6.935, "beta": 108.11}, "sites": [["Y", "4i", 0.2636, 0, 0.8031], ["Y", "8j", 0.2319, 0.1686, 0.2011], ["C", "2a", 0, 0, 0], ["C", "4g", 0, 0.3312, 0], ["Se", "4h", 0, 0.1659, 0.5]], "relaxed_in": "r²SCAN", "before_relaxation": {"source": "a calculated one from the Alexandria database", "space_group": "C2/m", "cell": {"a": 6.434, "b": 11.144, "c": 6.975, "beta": 108.02}, "sites": [["Y", "4i", 0.2636, 0, 0.8038], ["Y", "8j", 0.2315, 0.1687, 0.2005], ["C", "2a", 0, 0, 0], ["C", "4g", 0, 0.3311, 0], ["Se", "4h", 0, 0.1658, 0.5]]}}, "values": {"formation_energy_eV_per_atom": -1.14, "energy_above_hull_meV_per_atom": 0, "cohesive_energy_eV_per_atom": 5.92, "band_gap_eV": 0.0, "states_at_fermi_level_per_eV_per_atom": 0.34, "unenhanced_sommerfeld_coefficient_mJ_per_K2_per_mol_of_atoms": 0.81, "density_g_per_cm3": 5.12, "volume_Å3_per_atom": 21.45, "magnetic_order": "ferromagnetic", "kind_of_order_is_decided_in_this_method": false, "net_moment_μB_per_formula_unit": 0.94, "dimensions_of_bonding": 3, "is_polar": false, "nearest_neighbours_Å": {"Y–C": 2.48, "Y–Se": 2.91}, "neighbours": {"Y1": "3 C (1 at 2.48 and 2 at 2.53 Å), 2 Se at 2.91 Å and 9 Y (3 at 3.40, 4 at 3.69 and 2 at 3.75 Å)", "Y2": "3 C (1 at 2.48 and 2 at 2.53 Å), 2 Se at 2.91 Å and 9 Y at 3.39 to 3.75 Å", "C1": "6 Y (2 at 2.48 and 4 at 2.53 Å)", "C2": "6 Y (2 at 2.48 and 4 at 2.53 Å)", "Se": "6 Y at 2.91 Å"}, "lowest_mixture_of_other_formulas": [{"formula": "Y2CSe", "space_group": "R-3m", "share_of_atoms": 0.727, "formation_energy_eV_per_atom": -1.41, "structure_is_from": "Alexandria"}, {"formula": "Y2C", "space_group": "R-3m", "share_of_atoms": 0.273, "formation_energy_eV_per_atom": -0.418, "structure_is_from": "the Materials Project"}], "energy_above_that_mixture_meV_per_atom": -1}, "notes_on_the_results": {"notes": ["Through its 3 C and 2 Se, each Y shares edges with 8 Y, and corners with 9 Y (Y–C/Se–Y 96 to 180°).", "The relaxed crystal is itself among the listed phases, one from Alexandria.", "The magnetic order is undecided, since a rougher run with opposed spins, which are slight within the atomic spheres, ended near or below parallel spins and wasn't followed up. DFT often gives a metal weak moments that the real one lacks, so this one's may not be real."]}, "run_times": {"relaxation_and_ground_state": ["The learned potential PET-MAD, first guess at the structure, which DFT may not use (11 atoms): 12 s on 4 vCPUs (Intel Xeon).", "r²SCAN single point, 2 runs (11 atoms): 18 s (180 k-points, light settings) and 21 s (36 k-points, spin-polarised) on 4 vCPUs (AMD EPYC).", "r²SCAN single point, 10 runs: from 8 s (11 atoms, 160 k-points, spin-polarised, light settings) to 32 s (11 atoms, 180 k-points, spin-polarised, light settings) on 16 vCPUs (AMD EPYC), summing to 3.0 min.", "r²SCAN relaxation, 2 runs (11 atoms, 180 k-points): 13 s (6 steps) and 23 s (spin-polarised, 5 steps) on 16 vCPUs (AMD EPYC).", "r²SCAN single point with band energies (11 atoms, 448 k-points, bands at 272 k-points, spin-polarised): 38 s on 16 vCPUs (AMD EPYC).", "Together these used 71 vCPU-minutes."]}}